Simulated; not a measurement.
{"formula": "Na2CaSnTe4", "space_group": "P2/m", "property": "band gap", "method": {"name": "HSE06, without phonons or spin–orbit coupling, but for the values that name the coupling", "program": "dft", "known_error": "In our tests HSE06 closed several narrow gaps, of up to 0.3 eV, and an optical one of 0.75 eV. A zero can also be false where the real crystal has a lower symmetry."}, "notes": ["The calculation keeps the crystal's symmetry, so it could miss a gap that needs orbitals or charges to order, or atoms to pair."], "values": {"band_gap_eV": 0.0, "band_gap_with_spin_orbit_eV": 0.0}, "structure": {"cell": {"a": 7.691, "b": 4.293, "c": 7.861, "beta": 107.71}, "sites": [["Na", "1a", 0, 0, 0], ["Na", "1e", 0.5, 0.5, 0], ["Ca", "1f", 0, 0.5, 0.5], ["Sn", "1g", 0.5, 0, 0.5], ["Te", "2m", 0.2627, 0, 0.7336], ["Te", "2n", 0.2677, 0.5, 0.2684]], "relaxed_in": "r²SCAN+rVV10", "starting_structure": "a calculated one from the Alexandria database"}, "ground_state": {"method": "r²SCAN+rVV10", "program": "dft", "energy_above_hull_meV_per_atom": 64, "band_gap_eV": 0.0, "band_gap_with_spin_orbit_eV": 0.0, "magnetic_order": "none"}, "notes_on_the_results": {"notes": ["The valence and conduction bands overlap, by at least 0.48 eV.", "When HSE06 is made self-consistent with spin–orbit coupling, any gap is still under 0.05 eV."]}, "run_times": {"this_property": ["HSE06 single point with band energies (8 atoms, 72 k-points, bands at 10 k-points): 15 s on 16 vCPUs (AMD EPYC).", "HSE06+SOC single point with band energies (8 atoms, 72 k-points, bands at 4 k-points): 2.4 min on 32 vCPUs (Intel Xeon).", "Together these used 81 vCPU-minutes."]}}